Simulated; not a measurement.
{"formula": "Cu2HfTeSe2", "space_group": "C2/m", "property": "electric field gradients and quadrupole couplings", "method": {"name": "r²SCAN", "program": "dft", "known_error": "In our tests on 74 crystals, 83 quadrupole couplings of various elements lay typically 10% from the measured ones, and within 25% four times in five, though small ones can be far off."}, "notes": ["The gradients are for atoms at rest. Vzz is the tensor's principal value of largest size. A coupling is the size of eQVzz/h, for the isotope's tabulated quadrupole moment Q (Stone, IAEA, INDC(NDS)-0833, 2021). A site's number counts its element's sites in the structure's order.", "Spin–orbit coupling is left out, which can move the gradients at and beside Hf and Te. In our tests it moved some heavy elements' by next to nothing, and Bi's in Bi₂Se₃ by over half.", "The remaining notes are on the crystal's structure and ground state.", "r²SCAN puts Cu's and Ag's filled d levels too high, so such a compound's gap is typically 0.6 to 1.1 eV too narrow, and can close."], "caution": "Some of these results are doubtful; see the notes after them.", "structure": {"cell": {"a": 19.771, "b": 3.958, "c": 7.204, "beta": 100.06}, "sites": [["Cu", "4i", 0.0467, 0, 0.1555], ["Cu", "4i", 0.2882, 0, 0.5765], ["Hf", "4i", 0.3593, 0, 0.9551], ["Te", "4i", 0.2505, 0, 0.2166], ["Se", "4i", 0.0793, 0, 0.8407], ["Se", "4i", 0.4135, 0, 0.6605]], "relaxed_in": "r²SCAN", "starting_structure": "a calculated one from the Open Quantum Materials Database"}, "values": {"sites": {"Cu1": {"Vzz_1e21_V_per_m2": 3.18, "asymmetry": 0.39, "Vzz_axis": "at 80° to its shortest bond (to Se)", "isotope": "63Cu", "quadrupole_coupling_size_MHz": 16.9, "highest_NQR_line_MHz": 8.68}, "Cu2": {"Vzz_1e21_V_per_m2": -2.74, "asymmetry": 0.88, "Vzz_axis": "towards a neighbouring Se", "isotope": "63Cu", "quadrupole_coupling_size_MHz": 14.6, "highest_NQR_line_MHz": 8.16}, "Hf": {"Vzz_1e21_V_per_m2": -11.5, "asymmetry": 0.65, "isotope": "177Hf", "quadrupole_coupling_size_MHz": 936, "highest_NQR_line_MHz": 192}, "Te": {"Vzz_1e21_V_per_m2": -11.1, "asymmetry": 0.43}, "Se1": {"Vzz_1e21_V_per_m2": 10.5, "asymmetry": 0.52}, "Se2": {"Vzz_1e21_V_per_m2": -14.0, "asymmetry": 0.28}}}, "ground_state": {"method": "r²SCAN", "program": "dft", "energy_above_hull_meV_per_atom": 49, "magnetic_order": "none"}, "notes_on_the_results": {"notes": ["By Löwdin's projections, Cu1's d orbitals hold 9.75 electrons, and dxy + dx²−y² − (dxz + dyz)/2 − dz² is +0.05, with z along the axis of Vzz; Cu2's d orbitals hold 9.81 electrons, and dxy + dx²−y² − (dxz + dyz)/2 − dz² is −0.01, with z along the axis of Vzz. These counts move charge from anions to cations, so they compare only between sites with like neighbours, and to about 0.03 electron. A positive imbalance makes Vzz more positive, but uneven p orbitals, which aren't counted, often outweigh it.", "Where the asymmetry is near 1, Vzz's sign and axis say little."]}, "run_times": {"this_property": ["r²SCAN single point with electric field gradients (12 atoms, 150 k-points): 41 s on 4 vCPUs (AMD EPYC).", "r²SCAN single point (12 atoms, 150 k-points): 59 s on 4 vCPUs (AMD EPYC).", "Together these used 6.7 vCPU-minutes."]}}